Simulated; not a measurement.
{"defect": "O in place of N", "place": "0.5 Å into the amorphous Si₃N₄ from interface 2, Si₃N₄ under SiO₂", "stack": "SiO₂ on Si₃N₄", "series": ["O on the N site of amorphous Si₃N₄ in a stack of SiO₂ on Si₃N₄, by its depth at interface 2, Si₃N₄ under SiO₂"], "model": "The clean cell has 264 atoms and is 11.3 × 11.3 Å in the plane. It repeats 14 Å of amorphous Si₃N₄ and 12 Å of amorphous SiO₂, with no vacuum. The two glasses are one small, fully bonded network, of about 2.8 g/cm³ in the nitride and 2.3 in the oxide. 7% of the nitride's atoms are H, which its band edges and permittivity leave out. The cell is one of 48 networks that were annealed by switching bonds under a model of springs, with 11 H atoms on chosen sorts of site. The learned potential PET-MAD relaxed the lowest, and r²SCAN chose among eight for a low energy, a clean gap and a usual density. The cell was aged until 47 anneals and pushes with PET-MAD proposed nothing that r²SCAN put 0.01 eV lower. r²SCAN then relaxed its atoms and its period. A real interface has many local structures, and this is only one.", "method": "Plane-wave PAW DFT in our DFT code, with waves that fade out about a cutoff of 510 eV and end at 561, the one k-point (¼, ¼, ¼) and 0.01 eV of Gaussian smearing. The meta-GGA r²SCAN and the screened hybrid HSE06 each relaxed all the atoms, at a fixed lattice. The learned potential PET-MAD, which knows no charge, relaxed 52 starts near this site and proposed 13 forms. Rough neutral single points, and then the relaxed states' orbitals, suggested which charges could be stable with the Fermi level between about -1.6 and 5.1 eV on HSE06's scale below. No charge past ±4 was tried, nor past ±2 in a cell that differs from the clean one only by an O atom or an added H. r²SCAN relaxed the likeliest forms, and some that were built by rule, with the charge +1, 0 or −1. In each charge that it held, it also relaxed any new form among the lowest two that another learned potential found from those forms and 32 or more distortions. That search had two rounds, whose starts and forms are counted together, repeats included. The second had more and other distortions, and handed up to twice as many forms to r²SCAN. In the end each charge's Gaussian was moved across the layers from the defect's centre, by its fitted dipole over that charge and by 4 Å at most. The dipole was fitted again there, and that correction is the one used unless it gave a lower energy. The forms were then ranked again. HSE06 relaxed the lowest of them and further starts, with the charge +1, 0 or −1. Each charge's lowest state was then solved again, in every functional, with a free spin and a search for lower electronic states. A charge counts only if it stays at the defect. Its periodic images are removed by this study's own solution of Komsa and Pasquarello's model, with a Gaussian charge and a fitted dipole between layers of calculated permittivity, lined up at the far atoms. As a check, HSE06 relaxed each state again in a cell of twice the area, without that search. A layer's band edges are calculated apart, in the same functional on a k-mesh, and lined up by the potential at its inner atoms. They are the bulk material's, and lack a thin layer's confinement, though a monolayer's are those of the lone sheet. A crystal's have r²SCAN's shift from spin–orbit coupling, which nothing else has, and a glass's lie in the tails of its bands. No energy has vibrations or temperature.", "known_errors": "Against 10 measured levels of dangling bonds at Si and SiC under SiO₂, HSE06 was 0.58 eV off on average (28% of the gap). That failed our check, as it did no better between like cases than predicting no change. On Si its +1/0 levels were on average 0.31 eV too low (28%), and its 0/−1 levels 0.13 eV too high (12%). On SiC those of a C adatom over a second-layer C, which may not be the measured centre, were 2.01 eV too high (62%). Against 46 measured levels of main-group defects in bulk crystals, placed in the middle of such stacks' channels, HSE06 gave a value for 43, and was 0.13 eV off on average (7% of the gap). That missed our marks, but beat predicting no change between like cases. Against 24 measured levels of transition metals placed likewise, HSE06 was 0.18 eV off on average (13% of the gap). That passed our check. Against 9 measured levels in insulators, which are less surely assigned, HSE06 gave a value for 7, and was 0.54 eV off on average (8% of the insulator's calculated gap), mostly too low. That missed our marks, but beat predicting no change between like cases. Against 36 measured valence offsets at insulators, HSE06 was 0.73 eV off on average (36% of their size), mostly too low. That missed our marks, but beat predicting no change between like cases. HSE06's isotropic hyperfine couplings were a median of 22% from 9 measured ones. That missed our marks, but beat predicting no change between like cases. This stack's HSE06 barrier for holes from amorphous Si₃N₄ into amorphous SiO₂, as a mean over its interfaces, is 0.28 eV (11%) under one laboratory's measurement. At the nitride's K centre (a dangling bond on Si with three N behind it), HSE06 had the neutral's spin on that Si, as measured, at 6 of 6 sites, and the measured negative U at 2 of 6 sites (with no value at 1). The mean of its two levels was 1.22 eV too low (27% of the gap). This is no independent check. A 4×4 k-mesh moved r²SCAN's formation energies of seven defects by up to 0.03 eV (about 1%) in a stack on Si that is 12 Å wide, and a Si vacancy's by 0.18 eV (about 5%) in one of 11 Å. The search for forms had one round unless the method says two, and it can miss a lower one, above all in a glass. After one round, a harder search put some charge over 0.1 eV lower in r²SCAN in 18 of 70 random defects, by 0.55 eV on average (19% of those formation energies) and up to 1.3. After two, a third round did so in 8 of 50 others, by 0.47 eV on average (23% of those formation energies) and up to 1.0. A state with fewer than two unpaired electrons had our DFT code's light search for lower electronic states, and its standard one lowered none of 180 such states. In 139 defects, VASP's r²SCAN levels on the same structures differed by 0.02 eV on average (0.8% of the first layer's HSE06 gap).", "conventions": "Edges, levels and orbitals count from each functional's own valence edge of amorphous Si₃N₄, where that layer comes nearest to the defect. A formation energy has the Fermi level there, and exchanges atoms with O₂ molecules and N₂ molecules. Atoms keep their numbers in the clean stack. The near atoms' places count from the defect's centre, with z across the layers. Each is at its periodic image nearest that, so a bond may cross the cell's edge. An IAO charge is an atom's charge in our DFT code's intrinsic atomic orbitals. A distortion includes any shift of whole layers against each other, which so small a cell can exaggerate.", "the_site_in_the_clean_stack_in_HSE06": {"atoms": [{"atom": "N46", "bonds_angstrom": ["Si 1.712", "Si 1.758", "Si 1.799"], "bond_angles_degrees": [83.8, 105.3, 113.2], "iao_charge": -1.11}]}, "band_edges_eV": {"HSE06": {"amorphous Si₃N₄": {"valence": 0.0, "conduction": 4.44}, "amorphous SiO₂": {"valence": -2.33, "conduction": 5.14}}, "HISS": {"amorphous Si₃N₄": {"valence": 0.0, "conduction": 5.27}, "amorphous SiO₂": {"valence": -2.54, "conduction": 6.0}}, "TASK": {"amorphous Si₃N₄": {"valence": 0.0, "conduction": 4.51}, "amorphous SiO₂": {"valence": -2.29, "conduction": 6.21}}, "r²SCAN": {"amorphous Si₃N₄": {"valence": 0.0, "conduction": 3.55}, "amorphous SiO₂": {"valence": -2.11, "conduction": 4.26}}}, "lowest held charges as the Fermi level rises through the gap of amorphous Si₃N₄": {"HSE06": ["+1", "0", "−1"], "HISS": ["+1", "0", "−1"], "TASK": ["+1", "0", "−1"], "r²SCAN": ["+1", "0", "−1"]}, "charge_transition_levels": [{"charges": "+1/0", "eV": {"HSE06": 2.15, "HISS": 2.64, "TASK": 1.79, "r²SCAN": 1.49}, "against amorphous Si₃N₄": {"in the gap": ["HSE06", "HISS", "TASK", "r²SCAN"]}, "in_HSE06": {"both_charges_can_be_the_lowest": true, "mass_weighted_distortion_angstrom_root_u": 2.8, "from the edges of amorphous Si₃N₄, eV": {"over_valence": 2.15, "under_conduction": 2.29}, "from the edges of amorphous SiO₂, eV": {"over_valence": 4.48, "under_conduction": 2.99}, "at the fixed atoms of charge +1": {"vertical_level_eV": 3.64, "relaxation_energy_eV": 1.49}, "at the fixed atoms of charge 0": {"vertical_level_eV": 0.92}, "eV in a cell of twice the area": 2.14}}, {"charges": "0/−1", "eV": {"HSE06": 2.78, "HISS": 3.43, "TASK": 2.5, "r²SCAN": 2.24}, "against amorphous Si₃N₄": {"in the gap": ["HSE06", "HISS", "TASK", "r²SCAN"]}, "in_HSE06": {"both_charges_can_be_the_lowest": true, "mass_weighted_distortion_angstrom_root_u": 2.8, "from the edges of amorphous Si₃N₄, eV": {"over_valence": 2.78, "under_conduction": 1.66}, "from the edges of amorphous SiO₂, eV": {"over_valence": 5.11, "under_conduction": 2.36}, "at the fixed atoms of charge 0": {"vertical_level_eV": 3.81}, "at the fixed atoms of charge −1": {"vertical_level_eV": 1.59}, "eV in a cell of twice the area": 2.79}}], "U = E(q+1) + E(q−1) − 2E(q), in eV, by q": {"0": {"HSE06": 0.63, "HISS": 0.79, "TASK": 0.72, "r²SCAN": 0.75}}, "charge_states": [{"charge": "+1", "formation_energy_eV": {"HSE06": -3.77, "HISS": -4.33, "r²SCAN": -3.17}, "in_HSE06": {"net_spin_moment_mu_B": 0, "atoms": [{"atom": "O265", "bonds_angstrom": {"Si107": 1.643, "Si123": 1.649}, "bond_angles_degrees": [113.1], "iao_charge": -0.89}], "new_bonds_angstrom": {"Si107–O265": 1.64, "Si123–O265": 1.65}, "largest_move_of_a_host_atom_angstrom": {"within 5 Å": 0.5, "beyond": 0.15}, "localised_orbitals": [{"eV": 3.32, "spin": "both", "filling": 0.0, "share_on_the_near_atoms": 0.66, "largest_shares": {"Si143": 0.35, "N14": 0.09, "N6": 0.07, "N16": 0.06}}], "included_correction_for_periodic_images_eV": 0.13, "near_atoms_angstrom": {"O265": [-0.03, -0.02, 0.06], "Si123": [1.51, -0.18, 0.64], "Si107": [-0.7, -1.45, -0.38], "O205": [-0.76, -1.45, -2.0], "N9": [1.11, -1.06, 2.11], "O256": [2.42, -0.98, -0.36], "N12": [2.25, 1.21, 1.13], "N18": [0.26, -2.77, 0.21], "Si143": [-0.08, -0.17, 2.84], "N47": [-2.21, -1.82, 0.33], "O208": [-1.38, 2.68, 1.19], "O263": [-2.49, 2.01, -0.99], "Si147": [1.04, -2.76, 1.78], "N6": [-1.56, -0.93, 3.06], "N14": [0.41, 1.42, 3.26], "Si171": [1.57, 2.34, 2.25], "Si101": [-2.81, 2.2, 0.57]}}, "change of HSE06's formation energy in a cell of twice the area, eV": 0.01}, {"charge": "0", "formation_energy_eV": {"HSE06": -1.61, "HISS": -1.69, "r²SCAN": -1.68}, "in_HSE06": {"net_spin_moment_mu_B": 1, "atoms": [{"atom": "O265", "bonds_angstrom": {"Si107": 1.626, "Si123": 1.64}, "bond_angles_degrees": [113.2], "iao_charge": -0.9}, {"atom": "Si143", "bonds_angstrom": {"N9": 1.686, "N6": 1.774, "N14": 1.787}, "bond_angles_degrees": [109.8, 110.2, 125.0], "iao_charge": 1.13, "iao_charge_in_the_clean_stack": 1.46}], "new_bonds_angstrom": {"Si107–O265": 1.63, "Si123–O265": 1.64}, "largest_move_of_a_host_atom_angstrom": {"within 5 Å": 0.9, "beyond": 0.16}, "hirshfeld_spins": {"Si143": 0.45, "N14": 0.09}, "hyperfine_couplings_MHz": [{"atom": "Si143", "isotope": "Si-29", "isotropic": -774.5, "principal_values": [-883.2, -721.9, -718.3]}, {"atom": "N14", "isotope": "N-14", "isotropic": 43.4, "principal_values": [39.4, 39.7, 51.1]}, {"atom": "N6", "isotope": "N-14", "isotropic": 30.0, "principal_values": [26.7, 27.1, 36.2]}, {"atom": "Si90", "isotope": "Si-29", "isotropic": -30.4, "principal_values": [-32.6, -29.4, -29.0]}], "localised_orbitals": [{"eV": 1.31, "spin": "up", "filling": 1.0, "share_on_the_near_atoms": 0.68, "largest_shares": {"Si143": 0.4, "N14": 0.1, "N16": 0.08, "N6": 0.07}}, {"eV": 3.73, "spin": "down", "filling": 0.0, "share_on_the_near_atoms": 0.57, "largest_shares": {"Si143": 0.34, "N14": 0.08, "N16": 0.07, "H91": 0.06}}], "included_correction_for_periodic_images_eV": 0.0, "near_atoms_angstrom": {"O265": [0.0, 0.0, 0.0], "Si107": [-0.68, -1.43, -0.37], "Si123": [1.49, -0.15, 0.66], "O205": [-0.76, -1.46, -2.0], "N9": [1.15, -1.03, 2.11], "O256": [2.44, -0.96, -0.34], "N18": [0.27, -2.75, 0.22], "N12": [2.27, 1.25, 1.09], "N47": [-2.19, -1.81, 0.33], "Si143": [0.11, -0.25, 3.18], "O208": [-1.35, 2.68, 1.16], "O263": [-2.48, 2.01, -1.0], "Si147": [1.07, -2.71, 1.79], "N6": [-1.51, -0.97, 3.08], "N14": [0.46, 1.5, 3.21], "Si101": [-2.78, 2.2, 0.57], "Si171": [1.58, 2.37, 2.22]}}, "change of HSE06's formation energy in a cell of twice the area, eV": 0.0, "higher_forms_without_the_electronic_search": {"r²SCAN": [{"eV_higher": 0.55, "net_spin_moment_mu_B": 1, "new_bonds_angstrom": {"Si107–O265": 1.64, "Si143–O265": 1.67}}, {"eV_higher": 0.65, "net_spin_moment_mu_B": 1, "new_bonds_angstrom": {"Si107–O265": 1.63, "Si123–O265": 1.65}}]}}, {"charge": "−1", "formation_energy_eV": {"HSE06": 1.17, "HISS": 1.75, "r²SCAN": 0.56}, "in_HSE06": {"net_spin_moment_mu_B": 0, "atoms": [{"atom": "O265", "bonds_angstrom": {"Si107": 1.619, "Si123": 1.645}, "bond_angles_degrees": [113.4], "iao_charge": -0.9}], "new_bonds_angstrom": {"Si107–O265": 1.62, "Si123–O265": 1.64}, "largest_move_of_a_host_atom_angstrom": {"within 5 Å": 1.1, "beyond": 0.29}, "localised_orbitals": [{"eV": 1.93, "spin": "both", "filling": 1.0, "share_on_the_near_atoms": 0.56, "largest_shares": {"Si143": 0.33, "N14": 0.1, "N16": 0.08, "Si90": 0.07}}], "included_correction_for_periodic_images_eV": 0.11, "near_atoms_angstrom": {"O265": [-0.02, 0.02, 0.06], "Si107": [-0.69, -1.4, -0.32], "Si123": [1.47, -0.13, 0.75], "O205": [-0.76, -1.44, -1.96], "O256": [2.41, -0.93, -0.28], "N9": [1.17, -0.99, 2.2], "N18": [0.27, -2.72, 0.27], "N12": [2.27, 1.28, 1.07], "N47": [-2.21, -1.8, 0.35], "O208": [-1.35, 2.7, 1.13], "O263": [-2.49, 2.03, -1.01], "Si143": [0.18, -0.2, 3.38], "Si147": [1.07, -2.66, 1.84], "N14": [0.46, 1.58, 3.14], "N6": [-1.48, -0.98, 3.1], "Si101": [-2.78, 2.21, 0.56], "Si171": [1.58, 2.41, 2.19]}}, "change of HSE06's formation energy in a cell of twice the area, eV": 0.0, "higher_forms_without_the_electronic_search": {"r²SCAN": [{"eV_higher": 0.74, "net_spin_moment_mu_B": 0, "new_bonds_angstrom": {"Si107–O265": 1.62, "Si143–O265": 1.67}}, {"eV_higher": 0.8, "net_spin_moment_mu_B": 0, "new_bonds_angstrom": {"Si107–O256": 1.71, "Si107–O265": 1.73, "Si123–Si124": 2.28, "Si143–O265": 1.62}, "broken_bonds_angstrom": {"Si124–O256": 2.94}}]}}], "to_add_to_HSE06's_formation_energies_eV": {"with N from amorphous Si₃N₄ that is in equilibrium with the element Si": -1.57, "with O from amorphous SiO₂ that is in equilibrium with the element Si": 4.29}, "agreement_of_the_functionals": {"formation_energies_of_one_sign": "3 of 3"}, "run_times": ["r²SCAN relaxation in our DFT code, 9 runs (264 atoms): 37 to 548 s each on 16 vCPUs (AMD EPYC, Intel Xeon, Intel Xeon 6975P-C).", "search of the defect's forms with the learned potential PET-MAD, 2 runs (264 atoms): 278 to 324 s each on 16 vCPUs (AMD EPYC, Intel Xeon).", "r²SCAN single point with a search for lower states in our DFT code (264 atoms): 89 s on 16 vCPUs (AMD EPYC).", "r²SCAN rough single points on the proposed forms in our DFT code, 4 runs (264 atoms): 73 to 175 s each on 16 vCPUs (AMD EPYC 9755, Intel Xeon, Intel Xeon 6975P-C).", "relaxations with a learned potential, and not DFT, 6 runs (264 atoms): 8 to 15 s each on one shared H100.", "r²SCAN relaxation in our DFT code, 2 runs (264 atoms): 12 to 13 s each on one H100.", "r²SCAN single point with a search for lower states in our DFT code, 3 runs (264 atoms): 10 to 14 s each on one H100.", "HSE06 relaxation in our DFT code (264 atoms): 22 s on one H200.", "HSE06 single point with a search for lower states in our DFT code (264 atoms): 29 s on one H200.", "HSE06 relaxation in our DFT code, 3 runs (264 atoms): 337 to 868 s each on 16 vCPUs (Intel Xeon).", "HSE06 single point with a search for lower states in our DFT code, 3 runs (264 atoms): 468 to 1,112 s each on 32 vCPUs (AMD EPYC, AMD EPYC 9755, Intel Xeon).", "HISS single point with a search for lower states in our DFT code, 3 runs (264 atoms): 42 to 47 s each on one H100.", "HISS single point with a search for lower states in our DFT code (264 atoms): 62 s on one H200.", "TASK single point with a search for lower states in our DFT code, 3 runs (264 atoms): 11 to 13 s each on one H100.", "TASK single point with a search for lower states in our DFT code (264 atoms): 92 s on 16 vCPUs (AMD EPYC).", "HSE06 single point with a search for lower states in our DFT code, 4 runs (264 atoms): 29 to 52 s each on one H100.", "HSE06 relaxation in our DFT code (528 atoms): 490 s on 60 vCPUs (Intel Xeon).", "HSE06 relaxation in our DFT code, 3 runs (528 atoms): 32 to 58 s each on one H100."]}